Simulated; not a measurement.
{"material": "amorphous Nb₀.₈Hf₀.₂O₂.₄ on Ge", "family": "amorphous insulators on silicon, germanium and other cubic channels", "design": {"channel": "Ge", "host": "Nb", "guest": "Hf", "share": 0.2, "nitrogen": 0}, "what": "one cell of amorphous Nb₀.₈Hf₀.₂O₂.₄", "formula": "Hf6Nb24O72", "method": "Quenched from the melt with the learned potential PET-MAD, which also gave the vibrations, and relaxed with its cell in r²SCAN (our DFT code). The gap with vibrations is from one snapshot, so its difference from the gap at rest is noisy. A gap is at Γ. It passes over one filled level for every 20 anions, and up to as many empty ones that are spread over fewer than ten atoms. Our DFT code is version 0.2.0, and VASP is version 6.6.1, in our patched build r10. PET-MAD gives forces in two ways, as the gradient of its energy and by a quicker direct prediction, which needn't agree with it. This cell was quenched with the gradient, and the glasses in the method's own check against measurements with the direct forces. The optical permittivity is from r²SCAN in VASP.", "check_against_measurements": {"summary": "This method failed its check, against internal photoemission from one group on 12 channels and photoemission from seven groups on silicon. Between channels, a change in the insulator's conduction edge over the channel's valence edge was 0.68 eV off (root mean square), where 0.5 was allowed and predicting no change gives 0.70. A change of insulator was 0.69 eV off for electrons, against 0.64, and 0.87 for holes, against 0.92. Without silica, both were about twice as far off as predicting no change. Against internal photoemission, the conduction edges of insulators other than silica lay 0.5 eV too low on silicon, on average, and 0.5 eV too high on germanium. Barriers for holes were 0.7 eV too high on average, and Al₂O₃'s and HfO₂'s on silicon 0.9 to 2.3 eV too high. Nine of the alloy channels weren't compared, SiGe among them. The channel's gap, which the barrier for electrons subtracts, is unchecked, as are the density, the permittivity and the bonds.", "properties": {}}, "caveats": ["By our own rule, a cell is partly crystallised if its cations' strongest Bragg peak is over half a perfect crystal's. Glassy ones have 0.15 to 0.4 of it, and some lie between.", "The hybrid's gaps of these glasses can miss those of real films by about 2 eV either way. Silica's is 9.9 eV against a measured 8.9 (Afanas'ev and Stesmans, 2000)."], "quench_ps": 14.1, "partly_crystallised": false, "density_g_cm3": 4.456, "optical_permittivity_zz": 3.924, "gap_ev": {"r2scan": 3.502, "hse06": 4.524, "dielectric_dependent_pbe0": 5.331, "dielectric_dependent_pbe0_with_vibrations": 5.08}, "cations": {"Hf": {"anions_around": 6.0, "median_bond_angstrom": 2.082}, "Nb": {"anions_around": 5.125, "median_bond_angstrom": 1.904}}, "largest_force_left_ev_angstrom": 0.048, "structure_from_learned_potential": {"lattice_angstrom": [[11.893, 0.0, 0.0], [0.0, 11.893, 0.0], [0.0, 0.0, 11.893]], "sites_fractional": [["O", 0.29, 0.6509, 0.4664], ["O", 0.3967, 0.5476, 0.1285], ["O", 0.3963, 0.9307, 0.843], ["O", 0.9115, 0.562, 0.2998], ["Nb", 0.4233, 0.1719, 0.5109], ["Nb", 0.0021, 0.5634, 0.8792], ["O", 0.3345, 0.6511, 0.7845], ["Nb", 0.1005, 0.9417, 0.7279], ["O", 0.5252, 0.7647, 0.776], ["O", 0.3055, 0.098, 0.4308], ["Nb", 0.5375, 0.8959, 0.1395], ["O", 0.2394, 0.3255, 0.7885], ["O", 0.5983, 0.4987, 0.1325], ["O", 0.138, 0.5743, 0.2158], ["O", 0.1935, 0.84, 0.7998], ["Nb", 0.2336, 0.1901, 0.8578], ["Nb", 0.874, 0.7942, 0.0225], ["Nb", 0.0482, 0.8435, 0.2514], ["O", 0.4171, 0.4726, 0.6171], ["Nb", 0.7991, 0.237, 0.1314], ["O", 0.7834, 0.6753, 0.0614], ["O", 0.0942, 0.7621, 0.3765], ["O", 0.6564, 0.3872, 0.9497], ["Hf", 0.4862, 0.462, 0.9841], ["O", 0.3974, 0.9391, 0.2046], ["O", 0.0892, 0.5228, 0.9997], ["O", 0.8688, 0.4876, 0.9207], ["O", 0.5028, 0.7425, 0.2054], ["O", 0.453, 0.3093, 0.0446], ["O", 0.5385, 0.08, 0.4531], ["O", 0.8521, 0.795, 0.3099], ["O", 0.9539, 0.9523, 0.7864], ["O", 0.5985, 0.6006, 0.9429], ["Hf", 0.7773, 0.5561, 0.6616], ["O", 0.3289, 0.8282, 0.6106], ["O", 0.9579, 0.2091, 0.1089], ["O", 0.319, 0.487, 0.9404], ["O", 0.7807, 0.8463, 0.8897], ["O", 0.1712, 0.1295, 0.2359], ["O", 0.5519, 0.2809, 0.5715], ["O", 0.5949, 0.8244, 0.473], ["Nb", 0.5181, 0.5924, 0.2364], ["Nb", 0.5581, 0.4001, 0.6641], ["Hf", 0.2328, 0.5072, 0.0887], ["O", 0.5768, 0.8267, 0.0038], ["O", 0.8375, 0.9166, 0.1065], ["O", 0.8046, 0.1221, 0.2451], ["Nb", 0.8086, 0.9716, 0.284], ["O", 0.3957, 0.1513, 0.2373], ["Nb", 0.0611, 0.4862, 0.3193], ["Nb", 0.3345, 0.473, 0.4664], ["O", 0.1165, 0.9144, 0.58], ["O", 0.763, 0.9881, 0.4283], ["O", 0.3908, 0.1438, 0.6588], ["O", 0.81, 0.1527, 0.7802], ["O", 0.9708, 0.9733, 0.2939], ["O", 0.7254, 0.3916, 0.7335], ["O", 0.0081, 0.7708, 0.1155], ["Nb", 0.7871, 0.9897, 0.787], ["Hf", 0.7441, 0.5055, 0.0353], ["O", 0.4472, 0.5281, 0.3622], ["O", 0.7524, 0.9457, 0.6472], ["O", 0.1525, 0.1948, 0.9936], ["Hf", 0.3089, 0.4848, 0.7633], ["O", 0.1339, 0.5372, 0.7819], ["O", 0.7365, 0.6645, 0.7712], ["O", 0.8111, 0.3925, 0.1404], ["O", 0.2194, 0.3535, 0.1353], ["Nb", 0.11, 0.2376, 0.1476], ["O", 0.1617, 0.0853, 0.761], ["O", 0.3747, 0.1482, 0.8928], ["O", 0.0361, 0.3479, 0.2582], ["O", 0.9405, 0.5305, 0.7079], ["O", 0.2842, 0.8901, 0.3937], ["O", 0.6672, 0.6138, 0.3116], ["O", 0.2192, 0.4766, 0.6014], ["Nb", 0.3554, 0.8026, 0.7585], ["O", 0.0221, 0.4946, 0.4813], ["O", 0.9715, 0.712, 0.9014], ["Nb", 0.8069, 0.6567, 0.3648], ["O", 0.6353, 0.2406, 0.1885], ["Nb", 0.29, 0.0193, 0.2899], ["O", 0.6542, 0.9229, 0.2338], ["O", 0.8203, 0.6393, 0.5201], ["O", 0.1758, 0.9189, 0.2123], ["O", 0.1057, 0.6983, 0.5972], ["O", 0.5297, 0.972, 0.6514], ["Nb", 0.2197, 0.7845, 0.4888], ["Nb", 0.6351, 0.7388, 0.8757], ["Nb", 0.7135, 0.2695, 0.8421], ["Nb", 0.5016, 0.1891, 0.1322], ["O", 0.5793, 0.2229, 0.7931], ["Hf", 0.4876, 0.0593, 0.7875], ["O", 0.6334, 0.5112, 0.5857], ["O", 0.7563, 0.1964, 0.9887], ["O", 0.4776, 0.4329, 0.8099], ["O", 0.5338, 0.0487, 0.0679], ["O", 0.21, 0.4482, 0.3783], ["Nb", 0.0786, 0.552, 0.6174], ["O", 0.6419, 0.0116, 0.8435], ["Nb", 0.6249, 0.9555, 0.5259], ["O", 0.3722, 0.3191, 0.4585]]}, "structure_after_r2scan": {"lattice_angstrom": [[11.932, 0.091, 0.217], [0.091, 11.655, -0.15], [0.217, -0.15, 11.939]], "sites_fractional": [["O", 0.2804, 0.6442, 0.4697], ["O", 0.3919, 0.5544, 0.1311], ["O", 0.3973, 0.9334, 0.8322], ["O", 0.9023, 0.5781, 0.3169], ["Nb", 0.429, 0.1598, 0.5021], ["Nb", 0.005, 0.5675, 0.8844], ["O", 0.3437, 0.6464, 0.7677], ["Nb", 0.1065, 0.9348, 0.7229], ["O", 0.5317, 0.7614, 0.7776], ["O", 0.3034, 0.0881, 0.4309], ["Nb", 0.537, 0.8977, 0.1452], ["O", 0.2298, 0.3244, 0.7986], ["O", 0.5929, 0.4951, 0.1295], ["O", 0.1316, 0.5869, 0.2238], ["O", 0.2015, 0.8348, 0.7924], ["Nb", 0.2341, 0.1864, 0.8645], ["Nb", 0.8704, 0.7986, 0.0265], ["Nb", 0.038, 0.8425, 0.259], ["O", 0.4151, 0.4492, 0.6154], ["Nb", 0.7969, 0.2443, 0.1273], ["O", 0.7736, 0.6816, 0.0597], ["O", 0.0883, 0.7685, 0.3854], ["O", 0.6552, 0.3876, 0.9399], ["Hf", 0.4814, 0.4634, 0.9822], ["O", 0.388, 0.9398, 0.1883], ["O", 0.0883, 0.5324, 0.0048], ["O", 0.874, 0.4856, 0.9225], ["O", 0.5059, 0.7459, 0.2141], ["O", 0.4503, 0.31, 0.0444], ["O", 0.5369, 0.0506, 0.4488], ["O", 0.8468, 0.8053, 0.316], ["O", 0.9568, 0.9398, 0.7753], ["O", 0.5935, 0.6019, 0.9455], ["Hf", 0.783, 0.546, 0.6654], ["O", 0.3385, 0.8278, 0.5999], ["O", 0.9575, 0.2148, 0.1109], ["O", 0.3161, 0.4954, 0.9421], ["O", 0.7795, 0.8497, 0.8923], ["O", 0.1675, 0.1336, 0.2428], ["O", 0.5544, 0.2703, 0.5522], ["O", 0.6549, 0.7964, 0.4629], ["Nb", 0.5148, 0.5899, 0.2382], ["Nb", 0.5527, 0.3837, 0.6615], ["Hf", 0.2294, 0.5163, 0.0935], ["O", 0.5751, 0.8305, 0.0067], ["O", 0.8324, 0.9278, 0.1086], ["O", 0.7992, 0.1336, 0.2456], ["Nb", 0.8029, 0.9824, 0.2846], ["O", 0.3959, 0.152, 0.2434], ["Nb", 0.0474, 0.5012, 0.3248], ["Nb", 0.3247, 0.4613, 0.4615], ["O", 0.1318, 0.9267, 0.5727], ["O", 0.7623, 0.0099, 0.4341], ["O", 0.3967, 0.1353, 0.6497], ["O", 0.8201, 0.1439, 0.7773], ["O", 0.9647, 0.983, 0.2925], ["O", 0.7498, 0.3779, 0.7289], ["O", 0.9963, 0.7704, 0.1222], ["Nb", 0.792, 0.9821, 0.7825], ["Hf", 0.7394, 0.509, 0.0284], ["O", 0.4415, 0.521, 0.3599], ["O", 0.7584, 0.934, 0.6425], ["O", 0.1577, 0.188, 0.0039], ["Hf", 0.3081, 0.4795, 0.7642], ["O", 0.1375, 0.5463, 0.7853], ["O", 0.7436, 0.6558, 0.7807], ["O", 0.8071, 0.4025, 0.1362], ["O", 0.2132, 0.3594, 0.135], ["Nb", 0.1058, 0.2423, 0.1549], ["O", 0.1614, 0.0786, 0.7711], ["O", 0.3799, 0.1531, 0.8847], ["O", 0.0264, 0.3577, 0.2638], ["O", 0.9472, 0.535, 0.7126], ["O", 0.2891, 0.8786, 0.3804], ["O", 0.6623, 0.6077, 0.3123], ["O", 0.2178, 0.4703, 0.6032], ["Nb", 0.3631, 0.8011, 0.7456], ["O", 0.0235, 0.5092, 0.4875], ["O", 0.9725, 0.721, 0.9053], ["Nb", 0.7829, 0.6746, 0.381], ["O", 0.6339, 0.252, 0.1882], ["Nb", 0.2845, 0.0193, 0.2882], ["O", 0.649, 0.9325, 0.2423], ["O", 0.8137, 0.635, 0.5278], ["O", 0.1675, 0.9148, 0.2195], ["O", 0.106, 0.7134, 0.6103], ["O", 0.5403, 0.954, 0.6452], ["Nb", 0.2191, 0.7876, 0.4854], ["Nb", 0.6364, 0.7395, 0.8778], ["Nb", 0.7187, 0.2657, 0.8343], ["Nb", 0.5018, 0.1956, 0.1373], ["O", 0.5851, 0.2281, 0.7718], ["Hf", 0.4917, 0.0589, 0.7777], ["O", 0.6335, 0.5027, 0.6036], ["O", 0.7614, 0.1996, 0.9846], ["O", 0.4733, 0.4263, 0.8101], ["O", 0.5395, 0.0537, 0.0731], ["O", 0.2042, 0.4468, 0.3757], ["Nb", 0.0833, 0.562, 0.6226], ["O", 0.6431, 0.0151, 0.8346], ["Nb", 0.641, 0.9392, 0.522], ["O", 0.3699, 0.307, 0.4492]]}, "run_times": ["r²SCAN and HSE06 on the channel's crystal in our DFT code (8 atoms): 44 s on 16 vCPUs (Intel Xeon).", "melt and quench of the insulator on the channel with PET-MAD, 10 runs (223 atoms): 582 to 1,349 s each on 16 vCPUs (AMD EPYC, Intel Xeon).", "r²SCAN relaxation of the stack in our DFT code, 10 runs (223 atoms): 328 to 590 s each on 16 vCPUs (AMD EPYC, Intel Xeon).", "melt, quench and vibrations of the glass with PET-MAD, on its energy's gradient, 6 runs (102 atoms): 3,603 to 4,443 s each on 4 vCPUs (AMD EPYC).", "r²SCAN relaxation of the glass in our DFT code, 6 runs (102 atoms): 138 to 469 s each on 16 vCPUs (AMD EPYC, Intel Xeon).", "levels of the glass in our DFT code, once with HSE06 and twice with dielectric-dependent PBE0, 6 runs (102 atoms): 282 to 791 s each on 16 vCPUs (AMD EPYC, Intel Xeon)."]}